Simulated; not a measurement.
{"formula": "Y2Pt3CuSi4", "space_group": "P-4m2", "property": "plasma frequency and Fermi velocity", "method": {"name": "r²SCAN", "program": "The DFT code and BoltzTraP2 26.3.1", "known_error": "In our tests on 28 metals, its plasma frequencies missed the measured ones by 13% in the median and were mostly too high, most of all in the magnets Fe and FeSn, at 1.7 and 2.6 times the measured."}, "notes": ["BoltzTraP2 interpolated the bands from 765 irreducible k-points. The sums over the Fermi surface are at 300 K, without spin–orbit coupling. The plasma frequency is Drude's, unscreened. All electrons are taken to have one mean free path λ, which isn't calculated. Correlations that make electrons heavier are left out."], "values": {"plasma_frequency_eV": 5.23, "rms_fermi_velocity_1e5_m_per_s": 7.26, "resistivity_times_mean_free_path_1e-16_ohm_m2": 13.2, "lowest_plasma_frequency_eV": 4.23, "highest_plasma_frequency_eV": 5.67, "resistivity_times_mean_free_path_along_best_axis_1e-16_ohm_m2": 11.3, "resistivity_times_mean_free_path_along_worst_axis_1e-16_ohm_m2": 19.8}, "structure": {"cell": {"a": 4.124, "c": 9.919}, "sites": [["Y", "2g", 0, 0.5, 0.2466], ["Pt", "1a", 0, 0, 0], ["Pt", "2g", 0, 0.5, 0.626], ["Cu", "1b", 0.5, 0.5, 0], ["Si", "1c", 0.5, 0.5, 0.5], ["Si", "1d", 0, 0, 0.5], ["Si", "2g", 0, 0.5, 0.868]], "relaxed_in": "r²SCAN", "starting_structure": "a calculated one from the Alexandria database"}, "ground_state": {"method": "r²SCAN", "program": "dft", "energy_above_hull_meV_per_atom": 0, "magnetic_order": "none"}, "notes_on_the_results": {"notes": ["The plasma frequency is 5.67 eV in the ab plane and 4.23 along c, with a root mean square of 5.23. On their own k-mesh, these sums have 0.34 states per eV and atom at the Fermi level.", "The resistivity times λ is 11.3 × 10⁻¹⁶ Ω m² in the ab plane and 19.8 along c, with a harmonic mean of 13.2."]}, "run_times": {"this_property": ["r²SCAN single point with band energies (10 atoms, 256 k-points, bands at 56 k-points): 22 s on 4 vCPUs (AMD EPYC).", "r²SCAN single point with band energies, 6 runs (10 atoms, 256 k-points): from 13 s (bands at 312 k-points) to 35 s (bands at 765 k-points) on 16 vCPUs (AMD EPYC), summing to 2.2 min.", "BoltzTraP2, band interpolation and Boltzmann transport, 4 runs (10 atoms, 5 bands): from 5 s (126 irreducible k-points) to 8 s (765 irreducible k-points) on 4 vCPUs (Intel Xeon), summing to 25 s.", "Together these used 39 vCPU-minutes."]}}